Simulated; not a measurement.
{"formula": "Y4Ru3Rh", "space_group": "Pmmm", "property": "electric field gradients and quadrupole couplings", "method": {"name": "r²SCAN", "program": "dft", "known_error": "In our tests on 74 crystals, 83 quadrupole couplings of various elements lay typically 10% from the measured ones, and within 25% four times in five, though small ones can be far off."}, "notes": ["The gradients are for atoms at rest. Vzz is the tensor's principal value of largest size. A coupling is the size of eQVzz/h, for the isotope's tabulated quadrupole moment Q (Stone, IAEA, INDC(NDS)-0833, 2021). A site's number counts its element's sites in the structure's order."], "caution": "Some of these results are doubtful; see the notes after them.", "structure": {"cell": {"a": 3.403, "b": 4.802, "c": 9.592}, "sites": [["Y", "1a", 0, 0, 0], ["Y", "1c", 0, 0, 0.5], ["Y", "2r", 0, 0.5, 0.2474], ["Ru", "1f", 0.5, 0.5, 0], ["Ru", "2s", 0.5, 0, 0.2515], ["Rh", "1h", 0.5, 0.5, 0.5]], "relaxed_in": "r²SCAN", "starting_structure": "a calculated one from the Alexandria database"}, "values": {"sites": {"Y1": {"Vzz_1e21_V_per_m2": null}, "Y2": {"Vzz_1e21_V_per_m2": 0.35, "asymmetry": 0.18}, "Y3": {"Vzz_1e21_V_per_m2": null}, "Ru1": {"Vzz_1e21_V_per_m2": 0.53, "asymmetry": 0.08, "Vzz_axis": "along c", "isotope": "101Ru", "quadrupole_coupling_size_MHz": 5.93, "highest_NQR_line_MHz": 1.78}, "Ru2": {"Vzz_1e21_V_per_m2": -0.89, "asymmetry": 0.26, "Vzz_axis": "along a", "isotope": "101Ru", "quadrupole_coupling_size_MHz": 9.94, "highest_NQR_line_MHz": 2.94}, "Rh": {"Vzz_1e21_V_per_m2": 2.1, "asymmetry": 0.2}}}, "ground_state": {"method": "r²SCAN", "program": "dft", "energy_above_hull_meV_per_atom": 19, "magnetic_order": "none"}, "notes_on_the_results": {"notes": ["In 10²¹ V/m², Vzz comes out as +0.15 (asymmetry 0.70) at Y1 and −0.21 (asymmetry 0.86) at Y3. That isn't given as a value, since it changes much with the k-points.", "At Ru2, a coarser mesh of k-points changes the gradient by 24%.", "By Löwdin's projections, Ru1's d orbitals hold 7.56 electrons, and dxy + dx²−y² − (dxz + dyz)/2 − dz² is +0.01, with z along the axis of Vzz; Ru2's d orbitals hold 7.58 electrons, and dxy + dx²−y² − (dxz + dyz)/2 − dz² is 0.00, with z along the axis of Vzz. These counts move charge from anions to cations, so they compare only between sites with like neighbours, and to about 0.03 electron. A positive imbalance makes Vzz more positive, but uneven p orbitals, which aren't counted, often outweigh it.", "At Y2 and Rh, a coarser mesh of k-points may change the gradient by up to a quarter, or by 0.04 × 10²¹ V/m² where it is small.", "Where the asymmetry is near 1, Vzz's sign and axis say little."]}, "run_times": {"this_property": ["r²SCAN single point with electric field gradients, 2 runs (8 atoms): 7 s (1,200 k-points) and 20 s (2,448 k-points) on 16 vCPUs (AMD EPYC).", "r²SCAN single point (8 atoms, 576 k-points): 30 s on 4 vCPUs (AMD EPYC).", "Together these used 9.2 vCPU-minutes."]}}